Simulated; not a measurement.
{"formula": "Y2Zn16Si", "space_group": "R3m", "property": "plasma frequency and Fermi velocity", "method": {"name": "r²SCAN", "program": "The DFT code and BoltzTraP2 26.3.1", "known_error": "In our tests on 28 metals, its plasma frequencies missed the measured ones by 13% in the median and were mostly too high, most of all in the magnets Fe and FeSn, at 1.7 and 2.6 times the measured."}, "notes": ["BoltzTraP2 interpolated the bands from 1794 irreducible k-points. The sums over the Fermi surface are at 300 K, without spin–orbit coupling. The plasma frequency is Drude's, unscreened. All electrons are taken to have one mean free path λ, which isn't calculated. Correlations that make electrons heavier are left out."], "values": {"plasma_frequency_eV": 4.27, "rms_fermi_velocity_1e5_m_per_s": 7.08, "resistivity_times_mean_free_path_1e-16_ohm_m2": 20.4, "lowest_plasma_frequency_eV": 3.98, "highest_plasma_frequency_eV": 4.78, "resistivity_times_mean_free_path_along_best_axis_1e-16_ohm_m2": 18.0, "resistivity_times_mean_free_path_along_worst_axis_1e-16_ohm_m2": 21.9}, "structure": {"cell": {"a": 8.922, "c": 12.81}, "sites": [["Y", "3a", 0, 0, 0], ["Y", "3a", 0, 0, 0.3337], ["Zn", "3a", 0, 0, 0.5753], ["Zn", "9b", 0.1626, 0.8374, 0.1568], ["Zn", "9b", 0.1633, 0.8367, 0.5007], ["Zn", "9b", 0.172, 0.828, 0.845], ["Zn", "18c", 0.0293, 0.3623, 0.334], ["Si", "3a", 0, 0, 0.7695]], "relaxed_in": "r²SCAN", "starting_structure": "a calculated one from the Alexandria database"}, "ground_state": {"method": "r²SCAN", "program": "dft", "energy_above_hull_meV_per_atom": 33, "magnetic_order": "none"}, "notes_on_the_results": {"notes": ["The plasma frequency is 3.98 eV in the ab plane and 4.78 along c, with a root mean square of 4.27. On their own k-mesh, these sums have 0.22 states per eV and atom at the Fermi level.", "The resistivity times λ is 21.9 × 10⁻¹⁶ Ω m² in the ab plane and 18.0 along c, with a harmonic mean of 20.4."]}, "run_times": {"this_property": ["r²SCAN single point with band energies, 9 runs (19 atoms, 175 k-points): from 13 s (bands at 44 k-points) to 3.3 min (bands at 1,794 k-points) on 16 vCPUs (AMD EPYC), summing to 10 min.", "BoltzTraP2, band interpolation and Boltzmann transport, 5 runs (19 atoms, 4 bands): from 5 s (44 irreducible k-points) to 18 s (1,794 irreducible k-points) on 4 vCPUs (AMD EPYC), summing to 39 s.", "Together these used 2.8 vCPU-hours."]}}